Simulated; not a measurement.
{"formula": "C14H9Cl3N2", "space_group": "P-1", "property": "Bader charges", "method": {"name": "r²SCAN+rVV10, with Bader's analysis of the density", "program": "our DFT code", "known_error": "In our tests on over 100 crystals, our DFT code's and VASP's mean charges of an element differed by 0.01 e in the median, and by about 0.3 e at most, in perchlorates, where our DFT code's match a calculation with all the electrons."}, "notes": ["Sites are numbered by element in the order of the structure's list, and are given only where an element's atoms differ by 0.05 e or more.", "A Bader charge is not an oxidation state: in a salt it's usually smaller, and in an alloy it also counts how the atoms share the space.", "Our own script averages the atoms' charges, and gives any maximum of the density on a bond between two like atoms of a non-metal or metalloid to those atoms.", "The remaining notes are on the crystal's structure and ground state.", "In a crystal of molecules, the gap in r²SCAN+rVV10 was typically 35 to 45% narrower than by G₀W₀ in our tests."], "values": {"mean_charges_e": {"C": 0.18, "H": 0.08, "N": -1.26, "Cl": -0.24}, "charges_of_unlike_sites_e": {"C1": 0.04, "C2": 0.38, "C3": 0.46, "C4": 1.26, "C5": 0.01, "C6": 0.04, "C7": 0.01, "C8": 0.34, "C9": -0.03, "C10": 0.01, "C11": 0.0, "C12": 0.02, "C13": 0.03, "C14": -0.04, "N1": -1.29, "N2": -1.22, "Cl1": -0.27, "Cl2": -0.18, "Cl3": -0.26}, "mean_basin_volumes_Å3": {"C": 9.8, "H": 6.3, "N": 12.9, "Cl": 29.6}}, "structure": {"cell": {"a": 6.38, "b": 7.896, "c": 13.692, "alpha": 105.86, "beta": 93.66, "gamma": 108.61}, "sites": [["C", "2i", 0.0472, 0.2083, 0.1061], ["C", "2i", 0.0551, 0.724, 0.0723], ["C", "2i", 0.168, 0.2996, 0.9628], ["C", "2i", 0.1701, 0.3727, 0.8253], ["C", "2i", 0.1751, 0.8163, 0.9287], ["C", "2i", 0.222, 0.2657, 0.0541], ["C", "2i", 0.2298, 0.7822, 0.0197], ["C", "2i", 0.2423, 0.6861, 0.2294], ["C", "2i", 0.2482, 0.9543, 0.3827], ["C", "2i", 0.3124, 0.8406, 0.6253], ["C", "2i", 0.3572, 0.8788, 0.3063], ["C", "2i", 0.3557, 0.1298, 0.4547], ["C", "2i", 0.424, 0.7702, 0.5497], ["C", "2i", 0.4235, 0.0163, 0.6973], ["H", "2i", 0.0776, 0.8744, 0.387], ["H", "2i", 0.1414, 0.7599, 0.6278], ["H", "2i", 0.1832, 0.5809, 0.2685], ["H", "2i", 0.3035, 0.8608, 0.8837], ["H", "2i", 0.2725, 0.1874, 0.5148], ["H", "2i", 0.3583, 0.6463, 0.1805], ["H", "2i", 0.3369, 0.0726, 0.7565], ["H", "2i", 0.3925, 0.287, 0.084], ["H", "2i", 0.3999, 0.7972, 0.047], ["N", "2i", 0.0491, 0.6749, 0.1617], ["N", "2i", 0.3061, 0.3597, 0.8961], ["Cl", "2i", 0.1104, 0.1659, 0.221], ["Cl", "2i", 0.2581, 0.4525, 0.7257], ["Cl", "2i", 0.2834, 0.5546, 0.4568]], "relaxed_in": "r²SCAN+rVV10", "starting_structure": "a measured one from the Crystallography Open Database"}, "ground_state": {"method": "r²SCAN+rVV10", "program": "our DFT code", "energy_above_hull_meV_per_atom": 308, "magnetic_order": "none"}, "notes_on_the_results": {"notes": ["The remaining notes are on the crystal's structure and ground state.", "Its volume ends 6% smaller than in the measured structure from which it began. The calculation leaves out thermal and zero-point expansion."]}, "run_times": {"this_property": ["Our DFT code, r²SCAN+rVV10 single point with Bader charges (56 atoms, 72 k-points): 36 s on 16 vCPUs (AMD EPYC)."]}}